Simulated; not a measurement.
{"formula": "Rb2Np3O8(TeO3)2", "space_group": "P-1", "property": "electric field gradients and quadrupole couplings", "method": {"name": "r²SCAN+U (U = 1 eV on Np)", "program": "dft", "known_error": "In our tests on 74 crystals, none a known magnet or with a U, 83 quadrupole couplings lay typically 10% from the measured ones, but small ones can be far off, and in four salts with nearly degenerate d orbitals Fe's Mössbauer splittings were mostly 1.6 to 3 times too large."}, "notes": ["The gradients are for atoms at rest. Vzz is the tensor's principal value of largest size. A coupling is the size of eQVzz/h, for the isotope's tabulated quadrupole moment Q (Stone, IAEA, INDC(NDS)-0833, 2021). A site's number counts its element's sites in the structure's order.", "Spin–orbit coupling is left out, which can move the gradients at and beside Np and Te. In our tests it moved some heavy elements' by next to nothing, and Bi's in Bi₂Se₃ by over half.", "The gradients are those of the magnetic state, whose order, uneven filling of the orbitals or slight distortion can give a site a gradient or an asymmetry that the structure's symmetry forbids. Where it makes a site's atoms differ, the largest is given. An NQR line leaves out the hyperfine field of that order, which would split it.", "The remaining notes are on the crystal's structure and ground state.", "The ground state's moments on neptunium are the spins alone, without the orbital moments that spin–orbit coupling brings. The real moments on neptunium, and their order, may be quite different, or they may vanish.", "With spin–orbit coupling a gap in r²SCAN+U is usually too narrow, so it needn't be nearer the real one than the gap without.", "r²SCAN+U can choose the wrong magnetic order, or give one to a crystal that really has none."], "caution": "The crystal's structure or ground state is in some doubt; see the notes after the results.", "structure": {"cell": {"a": 6.962, "b": 7.126, "c": 8.242, "alpha": 106.13, "beta": 100.44, "gamma": 99.63}, "sites": [["Rb", "2i", 0.291, 0.6155, 0.1725], ["Np", "1a", 0, 0, 0], ["Np", "2i", 0.4017, 0.8259, 0.7694], ["Te", "2i", 0.1502, 0.3155, 0.4747], ["O", "2i", 0.0299, 0.7755, 0.746], ["O", "2i", 0.0404, 0.2064, 0.9152], ["O", "2i", 0.1963, 0.5903, 0.4972], ["O", "2i", 0.3184, 0.9909, 0.0305], ["O", "2i", 0.3652, 0.2634, 0.3773], ["O", "2i", 0.3856, 0.0295, 0.6863], ["O", "2i", 0.404, 0.6124, 0.8448]], "relaxed_in": "r²SCAN+U (U = 1 eV on Np)", "starting_structure": "a guess, made by putting other elements into another crystal's structure, and relaxing or resizing it with learned potentials"}, "values": {"sites": {"Rb": {"Vzz_1e21_V_per_m2": 2.06, "asymmetry": 0.46, "Vzz_axis": "at 82° to its shortest bond (to O)", "isotope": "87Rb", "quadrupole_coupling_size_MHz": 6.64, "highest_NQR_line_MHz": 3.43}, "Np1": {"Vzz_1e21_V_per_m2": null}, "Np2": {"Vzz_1e21_V_per_m2": null}, "Te": {"Vzz_1e21_V_per_m2": -47.0, "asymmetry": 0.22}, "O1": {"Vzz_1e21_V_per_m2": 10.1, "asymmetry": 0.3, "isotope": "17O", "quadrupole_coupling_size_MHz": 6.25, "highest_NQR_line_MHz": 1.84}, "O2": {"Vzz_1e21_V_per_m2": 3.24, "asymmetry": 0.57, "isotope": "17O", "quadrupole_coupling_size_MHz": 2.0, "highest_NQR_line_MHz": 0.569}, "O3": {"Vzz_1e21_V_per_m2": 10.3, "asymmetry": 0.31, "isotope": "17O", "quadrupole_coupling_size_MHz": 6.4, "highest_NQR_line_MHz": 1.88}, "O4": {"Vzz_1e21_V_per_m2": -5.21, "asymmetry": 0.09, "isotope": "17O", "quadrupole_coupling_size_MHz": 3.22, "highest_NQR_line_MHz": 0.966}, "O5": {"Vzz_1e21_V_per_m2": 10.9, "asymmetry": 0.31, "isotope": "17O", "quadrupole_coupling_size_MHz": 6.72, "highest_NQR_line_MHz": 1.98}, "O6": {"Vzz_1e21_V_per_m2": 3.31, "asymmetry": 0.09, "isotope": "17O", "quadrupole_coupling_size_MHz": 2.05, "highest_NQR_line_MHz": 0.614}, "O7": {"Vzz_1e21_V_per_m2": 2.78, "asymmetry": 0.28, "isotope": "17O", "quadrupole_coupling_size_MHz": 1.72, "highest_NQR_line_MHz": 0.509}}}, "ground_state": {"method": "r²SCAN+U", "program": "dft", "energy_above_hull_meV_per_atom": 0, "magnetic_order": "antiferromagnetic"}, "notes_on_the_results": {"notes": ["In 10²¹ V/m², Vzz comes out as −98.8 (asymmetry 0.73) at Np1 and +97.5 (asymmetry 0.15) at Np2. That isn't given as a value, since the f shell may be partly filled, and this calculation can't be relied on for which of its orbitals are filled.", "The remaining notes are on the crystal's structure and ground state.", "The electrons with a U may settle in several states, and this is the lowest that a search found in this cell.", "The ground state's band edges weren't searched for again with spin–orbit coupling, so its gap with that may be too wide."]}, "run_times": {"this_property": ["r²SCAN+U single point with electric field gradients (42 atoms, 60 k-points, spin-polarised): 5.3 min on 16 vCPUs (Intel Xeon)."]}}